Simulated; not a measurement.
{"formula": "Sc2Si2O7", "space_group": "Fd-3m", "property": "point defect", "of": {"defect": "interstitial H"}, "method": {"name": "HSE06 supercell at one k-point, with the atoms held where r²SCAN left them after a search in PBEsol, and corrected for its size", "program": "VASP 6.6.1, with our DFT code for the band gap and the permittivities, and pydefect 0.10.1 for the correction", "known_error": "Hydrogen's levels were 0.09 eV from measured ones on average in eight semiconductors, though in wide gaps it came out deep where a shallow state is also seen."}, "notes": ["Charges from +1 to −1 were calculated, in a supercell of 88 atoms whose images lie 9.3 Å apart. There, at one mean-value k-point, away from Γ, VASP relaxed twelve defect structures with PBEsol, and then, with r²SCAN, the best at each charge that the defect held. A relaxation stops, often at its first step in the second functional, once it is predicted to gain under 4 meV more in the first or 8 meV in the second, and that gain is counted. One that runs out of steps may have up to 50 meV left. The size correction (after Kumagai and Oba) uses a static permittivity of 23.", "Only its likeliest places were calculated, so a lower one may have been missed. Only the nearest neighbours are listed, so longer bonds may be left out.", "The remaining notes are on the crystal's structure and ground state.", "The measured crystal that matches it was made under high pressure, and may be only metastable at normal pressure.", "A real form can lie above another if it is made at high pressure or temperature. DFT can also misrank two forms, as r²SCAN puts rutile above anatase, and hcp Co above bcc.", "The gap in r²SCAN is typically 20 to 30% too narrow, by our tests."], "caution": "Some of these results are doubtful; see the notes after them.", "structure": {"origin_choice": 2, "cell": {"a": 9.286}, "sites": [["Sc", "16c", 0, 0, 0], ["Si", "16d", 0.5, 0.5, 0.5], ["O", "8a", 0.125, 0.125, 0.125], ["O", "48f", 0.4261, 0.125, 0.125]], "relaxed_in": "r²SCAN", "starting_structure": "a measured one from the Crystallography Open Database"}, "values": {"host_band_gap_eV": 5.67, "stable_charges": [1, -1], "transition_levels": [{"charges": "+1/-1", "above_valence_band_eV": 3.96, "below_conduction_band_eV": 1.72}]}, "ground_state": {"method": "r²SCAN", "program": "our DFT code", "energy_above_hull_meV_per_atom": 68, "magnetic_order": "none"}, "notes_on_the_results": {"notes": ["VASP then ran HSE06 on four of the defect's structures and on the perfect cell, with the atoms held. Those are the states that were stable in r²SCAN or might become so, and the hybrid hasn't tested any other charge. The valence-band top is the perfect cell's highest level, moved by r²SCAN's step from its k-point to the true top, and the gap of 5.7 eV is HSE06's by our DFT code.", "As the Fermi level rises through the gap, the defect's charge goes from +1 to −1. (+1/−1) lies 3.96 eV above the valence-band top and 1.72 eV below the conduction-band bottom. It takes more than one electron at once (negative U), and there the charge 0 lies 1.16 eV higher.", "Counting from the valence-band top, the study from r²SCAN's energies, in the same gap, has (+1/−1) at 3.84 eV.", "At a charge of +1, it has 1 O at 0.98 Å. At a charge of −1, it has 3 Sc at 1.93 Å and 7 O at 1.94 to 2.28 Å.", "HSE06 often makes so wide a gap too narrow, by a few tenths of an eV or, in the widest, by over 2 eV, so levels may lie further from one edge or both than is given, and one just inside the true gap may be missed.", "The remaining notes are on the crystal's structure and ground state.", "The crystal lies 68 meV per atom above another structure of this formula, a measured one (COD 1528085) in space group C2/m."]}, "run_times": {"this_property": ["Our DFT code, r²SCAN single point (22 atoms, 4×4×4 k-mesh): 7 s on 4 vCPUs (AMD EPYC).", "Our DFT code, HSE06 single point with band energies (22 atoms, 3×3×3 k-mesh, bands at 3 k-points): 28 s on 16 vCPUs (AMD EPYC).", "Our DFT code, r²SCAN single point with band energies (22 atoms, 5×5×5 k-mesh, bands at 4 k-points): 4 s on 4 vCPUs (Intel Xeon 6975P-C).", "Our DFT code, r²SCAN DFPT Γ-point phonons, permittivity and Born charges with their ground state (22 atoms, 4×4×4 k-mesh, further k-points of its own for the field's response): 33 s on 16 vCPUs (AMD EPYC).", "pydefect, finite-size charge corrections, 21 runs: 2 to 4 s each on 4 vCPUs (AMD EPYC), summing to 49 s.", "Its runs, timed or not, include those on the perfect crystal, and the semilocal search for the defect's structures."]}}